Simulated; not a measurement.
{"formula": "VCoNiRh", "space_group": "Pmmm", "property": "magnetocrystalline anisotropy and orbital moments", "method": {"name": "r²SCAN with spin–orbit coupling, in the projected form, by second variation, summed by tetrahedra", "program": "dft", "known_error": "On 20 ferromagnetic metals in our tests, given their measured structures and orders, it had the measured easy direction for 16 and the anisotropy constant within a factor of two for 10, but another order can reverse its sign. r²SCAN has no unique form for spins that can tilt. On 60 random magnets with small cells, in the DFT code but with smearing, older PAW data and coarser k-meshes, the spin–orbit part in its multicollinear form, which we trust less, differed from the projected form's by a median of 21%, and had the other sign for 6. In the projected form, second variation came within 10% of self-consistent runs for 56 of the 58 of those that had both."}, "notes": ["In the calculated order, spins are opposed in all of the Co–V pairs at 2.56 Å and in none of the Co–Co pairs at 3.58 Å. The real crystal's pattern can be another.", "The anisotropy is for 0 K, and includes the dipolar energy. We haven't tested the orbital moments against measurements.", "The remaining notes are on the crystal's structure and ground state.", "r²SCAN puts the magnetic metals Cr, Fe and Co too low in energy beside many of their compounds, so one that has been made can seem unstable, most of all where that element is among its competing phases.", "r²SCAN can give a metal moments that are too large, or that the real one lacks, and can choose the wrong order."], "caution": "Some of these results are doubtful; see the notes after them.", "structure": {"cell": {"a": 3.582, "b": 3.634, "c": 3.665}, "sites": [["V", "1a", 0, 0, 0], ["Co", "1d", 0.5, 0, 0.5], ["Ni", "1g", 0, 0.5, 0.5], ["Rh", "1f", 0.5, 0.5, 0]], "relaxed_in": "r²SCAN", "starting_structure": "a calculated one from the Alexandria database"}, "values": {"anisotropy_constant_MJ_per_m3": 0.0009, "anisotropy_energy_meV_per_magnetic_atom": 0.0001, "hard_axis": "c", "direction_is_clear_of_the_k_point_error": false, "spin_magnetisation_T": 0.21, "orbital_moments_μB": {"spins along b": {"V": -0.017, "Co": 0.065, "Ni": 0.017, "Rh": 0.024}, "spins along a": {"V": -0.008, "Co": 0.062, "Ni": 0.015, "Rh": 0.021}}}, "ground_state": {"method": "r²SCAN", "program": "dft", "energy_above_hull_meV_per_atom": 13, "magnetic_order": "ferrimagnetic"}, "notes_on_the_results": {"notes": ["Spin–orbit coupling is added to the collinear state by second variation. In r²SCAN the spin moments within atomic spheres are V −1.03, Co 1.58, Ni 0.30, Rh 0.31 μB. The magnetic atoms are taken to be those of V and Co.", "The easiest direction comes out as b. Spins along a cost 0.0001 meV per magnetic atom more, and along c, the hardest, 0.0231. The barrier between the first two is K = 0.0009 MJ/m³, to within about 0.0325 from the k-points and how they are summed. K is too near its error, so which direction is easier isn't settled.", "In meV per magnetic atom, the energy along a less that along b is made of −0.0167 from spin–orbit coupling in second variation with smearing, +0.0037 from removing the smearing and +0.0132 from the dipolar fields between the atoms (without a sample's shape). Half the change in each element's spin–orbit energy is V +0.0116, Co −0.0323, Ni −0.0155, Rh +0.0180. That splits what two elements cause together equally between them, and would add up to the first part if second order were exact.", "Orbital moments are means over a site's atoms, projected on orthogonalised (Löwdin) atomic orbitals, in second variation, and positive where parallel to the atom's spin.", "The anisotropy field 2|K|/M would be 0.0102 T and the hardness 0.16, but no field, magnetic hardness or energy product is given as a value, since K's sign isn't settled.", "The elements' parts nearly cancel, so second variation may be far off a self-consistent result.", "The dipolar part is summed over the spin density of the run without spin–orbit coupling. It leaves out each atom's field on itself, taking an atom to be all the points that lie nearest to it. With touching spheres as the atoms, it would be +0.0133 meV per magnetic atom, in place of +0.0132.", "In its projected form, r²SCAN sees the spin density only along the direction that is being tested, so a tilt of the spins away from that direction has no exchange field.", "The finest k-mesh has 6,912 points. The directions' energies are summed on it by tetrahedra, which have no smearing but converge more slowly with the k-mesh. The density, the spin and orbital moments and the elements' shares have a Gaussian smearing of 0.1 eV. The PAW data and the cutoff, of 561 eV, are the defaults of the DFT code."]}, "run_times": {"this_property": ["r²SCAN single point (4 atoms, 864 k-points, spin-polarised): 21 s on 4 vCPUs (Intel Xeon).", "NumPy and SciPy, dipolar sum over the spin density: 2 s on 4 vCPUs (Intel Xeon).", "r²SCAN single point with force-theorem magnetic anisotropy, continued from the converged state (4 atoms, 864 k-points, 6,912-point k-mesh for the non-self-consistent bands, spin-polarised): 2.4 min on 4 vCPUs (Intel Xeon).", "Together these used 11 vCPU-minutes."]}}